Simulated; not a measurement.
{"formula": "PbGa2O4", "space_group": "Ama2", "property": "lattice thermal conductivity", "of": {"temperature_K": 600}, "method": {"name": "the phonons' Boltzmann equation with three-phonon, four-phonon and isotope scattering, and wave-like tunnelling between branches, on forces from r²SCAN", "program": "The DFT code, phono3py 4.13 and FourPhonon 1.3, with our own scripts for the force constants", "known_error": "In our tests near 300 K, some in PBEsol, crystals that were too anharmonic for this method or had imaginary modes came out at 0.3 to 4 times the measured value."}, "notes": ["An element's sites are numbered in the order in which the structure lists them.", "Wavevectors q are in the reciprocal axes of the conventional cell.", "The vibrations are calculated without spin–orbit coupling, which can shift them with such heavy atoms.", "The remaining notes are on the crystal's structure and ground state.", "The gap in r²SCAN is typically 20 to 30% too narrow, by our tests.", "With spin–orbit coupling a gap in r²SCAN is usually too narrow, so it needn't be nearer the real one than the gap without."], "caution": "Some of these results are doubtful; see the notes after them.", "structure": {"cell": {"a": 8.587, "b": 9.433, "c": 5.236}, "sites": [["Pb", "4b", 0.25, 0.028, 0], ["Ga", "8c", 0.0524, 0.1726, 0.4635], ["O", "4a", 0, 0, 0.3268], ["O", "4b", 0.25, 0.1898, 0.3223], ["O", "8c", 0.0608, 0.1839, 0.8125]], "relaxed_in": "r²SCAN", "starting_structure": "a measured one from the Crystallography Open Database"}, "values": {"conductivity_W_per_m_K": null}, "ground_state": {"method": "r²SCAN", "program": "dft", "energy_above_hull_meV_per_atom": 1, "magnetic_order": "none"}, "notes_on_the_results": {"notes": ["The conductivity isn't settled, since at 600 K the calculated widths of its phonons are on average 11.8% of their frequencies, and we trust this perturbation theory only up to 8%. Without four-phonon scattering, whose calculated rates are unsure once they are so high, the mean width would be 6.5%. The fitted force constants give no imaginary phonon.", "The solution itself came to 0.85 W/(m K), as a mean over directions. That and the figures below may be far off, and count as no values. In our tests, crystals that were too anharmonic mostly came out at 0.4 to 0.9 times their measured conductivities, but CuI at 4 times. The force constants were fitted to the forces in 100 randomly displaced supercells, with Born charges found by perturbation theory with r²SCAN.", "By direction, the solution came to 0.84 W/(m K) along a, 0.95 along b and 0.76 along c.", "The heat capacity is 2.54 MJ/(m³ K). In displacements as large as classical thermal motion's, the cubic forces are 25% of the harmonic ones. The strongest bonds set that figure, which says little of a loosely held atom. Over all the modes, most of which carry little heat, the phonons' widths are on average 11.8% of their frequencies, and would be 6.5% without four-phonon scattering. Four-phonon collisions make 41% of the scattering of those that carry the heat.", "Half of the heat is carried by phonons below 58 cm⁻¹, and nine tenths below 455, in a spectrum that reaches 803 and whose widest gap runs from 599 to 657. Half is carried by free paths of over 0.83 nm, in modes that hold 2.9% of the heat capacity. Half is carried by phonons that are faster than 1.8 km/s, and half by those that live longer than 0.65 ps. These medians follow whichever modes still carry the heat, so more scattering can raise them.", "By frequency, in steps of 100 cm⁻¹ from zero, the shares of the heat are 58, 14, 14, 4, 1 and 7%, with 3% above 600. By branch, counted from the lowest at each wavevector, the first 6 carry 14, 22, 12, 2, 3 and 1%, and the other 36 together 45%.", "These are the 8 modes with the largest shares of the heat on this mesh of 630 wavevectors, each with its number of equivalent wavevectors, its frequency, speed and lifetime, and their joint share: branch 1 at q = (0, 1/5, 0), ×2, 14 cm⁻¹, 1.9 km/s, 35 ps, 4.2%; branch 2 at q = (0, 1/5, 1/9), ×4, 24 cm⁻¹, 2.6 km/s, 7.1 ps, 2.6%; branch 2 at q = (1/7, 0, 0), ×2, 13 cm⁻¹, 2.4 km/s, 18 ps, 2.5%; branch 3 at q = (0, 0, 1/9), ×2, 31 cm⁻¹, 4.2 km/s, 4.0 ps, 2.3%; branch 3 at q = (0, 1/5, 0), ×2, 28 cm⁻¹, 3.7 km/s, 5.0 ps, 2.3%; branch 2 at q = (1/7, 1/5, 1/9), ×8, 26 cm⁻¹, 2.3 km/s, 4.6 ps, 2.3%; branch 1 at q = (1/7, 1/5, 0), ×4, 18 cm⁻¹, 2.1 km/s, 9.1 ps, 2.1%; branch 2 at q = (1/7, 0, 1/9), ×4, 22 cm⁻¹, 2.4 km/s, 6.6 ps, 2.0%. The modes nearest Γ also stand for the longer waves that the mesh misses, so their shares, and those of the lowest frequencies, depend on the mesh. The four-phonon rates are sampled at random, so the lifetime and share of a mode that is scattered mostly that way can be far off.", "It would be 42% higher without four-phonon scattering, the same with one isotope of each element, and the same by relaxation times, which treat every collision as resisting the flow. Tunnelling between modes gives 56% of it, or 0.47 W/(m K), which is left out of the shares of the heat above. Our own correction for the longest sound waves, which phono3py's mesh samples poorly, gives 5% of the conductivity. In grains of 100 nm, whose walls scatter every phonon, it is 0.82 W/(m K), or 96% as much. That includes 0.48 W/(m K) of tunnelling, which was calculated again with the walls' scattering added to the modes' widths. Of the heat in those grains, tunnelling aside, half is carried below 73 cm⁻¹ and nine tenths below 501, and the lowest three branches carry 45%. With tunnelling, the conductivity within such a grain is 0.81 W/(m K) along a, 0.91 along b and 0.74 along c. Tunnelling isn't calculated again for the mean values without four-phonon scattering and with one isotope of each element, but is held at 0.47 W/(m K).", "By the fitted force constants, the lowest optical mode at Γ is 35 cm⁻¹, with 46% of its kinetic energy on Ga, 33% on O (25% on O3) and 21% on Pb; and the lowest mode of the waves that double the cell, at q = (1/2, 0, 0), is 28 cm⁻¹, moving the atoms mostly along b, with 53% of its kinetic energy on Pb, 28% on Ga and 19% on O (11% on O3). Under 40 cm⁻¹ the fit can be off by tens of cm⁻¹, and can hide a weak instability. A mode can be low because its atoms are heavy, so these shares needn't show which atom is held most loosely.", "At 600 K its phonons are strongly damped. Heat then also shifts their frequencies, which is left out, and can change the value by a third or more.", "A separate calculation of its harmonic spectrum, by frozen waves, found no imaginary mode at its own wavevectors."]}, "run_times": {"this_property": ["Drawing of randomly displaced supercells: 1 s on 4 vCPUs (AMD EPYC).", "r²SCAN single point, 82 runs: from 6 s (70 atoms, 4 k-points) to 19 s (70 atoms, 2×2×2 k-mesh) on 16 vCPUs, summing to 14 min.", "r²SCAN single point, 22 runs: from 13 s (42 atoms, 6 k-points) to 26 s (70 atoms, 3 k-points) on 4 vCPUs (AMD EPYC), summing to 6.7 min.", "r²SCAN DFPT permittivity and Born charges with their ground state (14 atoms, 48 k-points, further k-points of its own for the field's response): 19 s on 4 vCPUs (AMD EPYC 9R45).", "phono3py and FourPhonon, phonon Boltzmann transport with three-phonon scattering and randomly sampled four-phonon processes, after a fit of force constants to given forces (14 atoms, 630 three-phonon q-points): 5.0 min on 16 vCPUs (AMD EPYC).", "Together these used 5.6 vCPU-hours."]}}